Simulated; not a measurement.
{"material": "amorphous Al₀.₅Si₀.₅N₁.₁₇ on GaN", "family": "amorphous insulators on GaN and silicon carbide", "design": {"channel": "GaN", "host": "Si", "guest": "Al", "share": 0.5, "nitrogen": 1}, "what": "one cell of amorphous Al₀.₅Si₀.₅N₁.₁₇", "formula": "Al30N70Si30", "method": "Quenched from the melt with the learned potential PET-MAD, which also gave the vibrations, and relaxed with its cell in r²SCAN (our DFT code). The gap with vibrations is from one snapshot, so its difference from the gap at rest is noisy. A gap is at Γ. It passes over one filled level for every 20 anions, and up to as many empty ones that are spread over fewer than ten atoms. The optical permittivity is from r²SCAN in VASP.", "check_against_measurements": {"summary": "Barriers for holes were compared with 18 photoemission values from three groups, mostly of simple oxides on GaN. A change of insulator within one group's values was 0.63 eV off, against 1.03 eV for predicting no change, but among the metal oxides alone it was hardly better than predicting no change. Barriers for electrons failed the same check (1.6 eV off, no better than no change), and oxynitrides, the interface's own dipole and the other properties are unchecked.", "properties": {"barrier for holes": {"bar": "missed, with an error in a change of 0.63 eV, where 0.5 was allowed and predicting no change gives 1.03", "least_change_taken_as_resolved": "0.65 eV"}}, "failed": {"barrier for electrons": "an error in a change of 1.63 eV, against a bar of 0.50 and 1.60 for predicting no change"}}, "known_limit": "Against 12 measured cases on GaN and SiC, ten of this method's conduction edges were within about 0.8 eV, as often high as low. MgO's was about 3 eV too low, and that of an oxide of Al and Ti 1.5 eV too high. So a change in the barrier for electrons between insulators was no better than predicting none.", "caveats": ["By our own rule, a cell is partly crystallised if its cations' strongest Bragg peak is over half a perfect crystal's. Glassy ones have 0.15 to 0.4 of it, and some lie between.", "The hybrid's gaps of these glasses can miss those of real films by about 2 eV either way. Silica's is 9.9 eV against a measured 8.9 (Afanas'ev and Stesmans, 2000), and MgO's barriers on GaN are 2.3 eV for holes and 0.1 for electrons, against a measured 1.2 and 2.8 (Supardan and colleagues, 2019)."], "quench_ps": 13.8, "partly_crystallised": false, "density_g_cm3": 2.659, "optical_permittivity_zz": 3.781, "gap_ev": {"r2scan": 2.968, "hse06": 3.803, "dielectric_dependent_pbe0": 4.664, "dielectric_dependent_pbe0_with_vibrations": 4.451}, "cations": {"Al": {"anions_around": 3.9, "median_bond_angstrom": 1.879}, "Si": {"anions_around": 3.9, "median_bond_angstrom": 1.74}}, "largest_force_left_ev_angstrom": 0.039, "structure_from_learned_potential": {"lattice_angstrom": [[11.829, 0.0, 0.0], [0.0, 11.829, 0.0], [0.0, 0.0, 11.829]], "sites_fractional": [["Si", 0.1722, 0.5445, 0.3471], ["N", 0.4354, 0.5015, 0.1498], ["N", 0.3643, 0.036, 0.855], ["N", 0.9173, 0.9975, 0.5892], ["Al", 0.9642, 0.2868, 0.6245], ["N", 0.2149, 0.4017, 0.3542], ["N", 0.8821, 0.8039, 0.9899], ["Si", 0.9975, 0.0081, 0.2257], ["N", 0.7053, 0.9503, 0.0688], ["Al", 0.7591, 0.9183, 0.212], ["Si", 0.5306, 0.3391, 0.4001], ["Si", 0.2974, 0.5131, 0.1274], ["Si", 0.2521, 0.3164, 0.2494], ["Al", 0.5671, 0.6489, 0.616], ["Al", 0.1665, 0.9017, 0.0957], ["Al", 0.9482, 0.496, 0.0398], ["N", 0.8144, 0.4785, 0.9756], ["N", 0.8902, 0.9959, 0.8188], ["Al", 0.7954, 0.3257, 0.4453], ["Al", 0.6042, 0.7095, 0.1892], ["N", 0.2151, 0.5969, 0.7689], ["N", 0.2377, 0.6106, 0.2276], ["N", 0.4342, 0.301, 0.9637], ["N", 0.0336, 0.567, 0.3499], ["Al", 0.3986, 0.0989, 0.7261], ["Si", 0.591, 0.9582, 0.3488], ["N", 0.6838, 0.011, 0.6665], ["Si", 0.6892, 0.5315, 0.384], ["N", 0.8011, 0.2512, 0.2795], ["N", 0.133, 0.0217, 0.7029], ["N", 0.6591, 0.3955, 0.438], ["Al", 0.664, 0.204, 0.7736], ["N", 0.6623, 0.3263, 0.081], ["N", 0.4553, 0.2492, 0.4872], ["Si", 0.1748, 0.1132, 0.5951], ["Al", 0.3384, 0.7556, 0.2714], ["N", 0.4782, 0.7069, 0.8842], ["Si", 0.5618, 0.9347, 0.607], ["N", 0.9118, 0.8864, 0.2051], ["N", 0.2186, 0.3786, 0.8659], ["Al", 0.1645, 0.7489, 0.7469], ["Si", 0.8054, 0.1186, 0.3479], ["N", 0.0565, 0.1805, 0.5424], ["N", 0.1068, 0.971, 0.9638], ["N", 0.4534, 0.4744, 0.8019], ["N", 0.2821, 0.1946, 0.657], ["Al", 0.2268, 0.0658, 0.3156], ["N", 0.0511, 0.4863, 0.9292], ["Si", 0.5424, 0.5715, 0.8604], ["N", 0.2546, 0.7981, 0.6217], ["N", 0.6705, 0.0865, 0.8834], ["N", 0.2408, 0.3826, 0.1239], ["Si", 0.6212, 0.0493, 0.015], ["N", 0.5037, 0.0924, 0.0783], ["Si", 0.5871, 0.7543, 0.3983], ["N", 0.1397, 0.9761, 0.2305], ["Si", 0.0626, 0.3537, 0.8651], ["Al", 0.0913, 0.1269, 0.0149], ["N", 0.6456, 0.3349, 0.8453], ["N", 0.8951, 0.6266, 0.1424], ["Al", 0.9098, 0.1517, 0.8352], ["Al", 0.4604, 0.1414, 0.2236], ["Si", 0.1842, 0.5257, 0.8888], ["N", 0.0596, 0.3437, 0.7228], ["N", 0.452, 0.46, 0.384], ["N", 0.8104, 0.1612, 0.4885], ["N", 0.4687, 0.0306, 0.3332], ["Al", 0.9429, 0.5097, 0.4596], ["Al", 0.5154, 0.4, 0.0619], ["N", 0.9572, 0.4143, 0.175], ["N", 0.6943, 0.8509, 0.8567], ["Al", 0.9825, 0.8818, 0.9033], ["Si", 0.4006, 0.2806, 0.615], ["N", 0.9886, 0.1287, 0.1391], ["Si", 0.5945, 0.7624, 0.8052], ["N", 0.4102, 0.6446, 0.6144], ["Si", 0.0023, 0.9513, 0.7026], ["Si", 0.7009, 0.4021, 0.9571], ["N", 0.7064, 0.0323, 0.3059], ["Al", 0.3838, 0.1242, 0.9783], ["Al", 0.2772, 0.3075, 0.9904], ["Al", 0.3796, 0.7745, 0.7289], ["N", 0.322, 0.8051, 0.4158], ["N", 0.6748, 0.7214, 0.0578], ["N", 0.5872, 0.8807, 0.4743], ["N", 0.9069, 0.3851, 0.5284], ["Si", 0.7374, 0.9785, 0.8075], ["N", 0.0286, 0.8242, 0.7626], ["N", 0.8284, 0.5282, 0.3609], ["N", 0.6369, 0.5549, 0.247], ["Al", 0.3003, 0.9132, 0.5247], ["Si", 0.9614, 0.0921, 0.4875], ["N", 0.491, 0.2369, 0.7262], ["Al", 0.3461, 0.5329, 0.7051], ["Si", 0.3043, 0.7017, 0.5194], ["N", 0.5521, 0.2642, 0.2742], ["N", 0.2406, 0.1641, 0.0196], ["Si", 0.4916, 0.5442, 0.2744], ["Si", 0.4984, 0.3406, 0.837], ["N", 0.5303, 0.8242, 0.6917], ["Si", 0.6762, 0.2859, 0.2113], ["N", 0.5988, 0.5089, 0.9797], ["N", 0.6313, 0.6295, 0.7575], ["N", 0.2721, 0.8167, 0.8457], ["N", 0.0064, 0.2315, 0.9213], ["N", 0.309, 0.1888, 0.2678], ["N", 0.2551, 0.5966, 0.0079], ["N", 0.4786, 0.6919, 0.2924], ["N", 0.6369, 0.6417, 0.4729], ["Al", 0.2218, 0.9699, 0.8458], ["Al", 0.3468, 0.7451, 0.9608], ["Al", 0.9339, 0.2652, 0.1824], ["N", 0.2404, 0.5863, 0.466], ["Si", 0.9394, 0.7682, 0.1177], ["N", 0.3003, 0.7986, 0.1129], ["N", 0.3225, 0.4034, 0.6171], ["Si", 0.1956, 0.6911, 0.1108], ["N", 0.2458, 0.053, 0.4729], ["N", 0.4383, 0.0132, 0.594], ["N", 0.9424, 0.0664, 0.3496], ["N", 0.8229, 0.1962, 0.7107], ["N", 0.081, 0.7651, 0.0973], ["Al", 0.7385, 0.5832, 0.0606], ["Al", 0.3189, 0.4516, 0.466], ["N", 0.6441, 0.8281, 0.2813], ["Si", 0.9265, 0.5342, 0.2529], ["Al", 0.2108, 0.3331, 0.711], ["Si", 0.7995, 0.0854, 0.6155], ["Al", 0.4103, 0.1009, 0.4609], ["Si", 0.7414, 0.829, 0.9937]]}, "structure_after_r2scan": {"lattice_angstrom": [[11.765, -0.018, 0.076], [-0.018, 11.801, -0.022], [0.076, -0.022, 11.844]], "sites_fractional": [["Si", 0.172, 0.5454, 0.3477], ["N", 0.4349, 0.4964, 0.1507], ["N", 0.3667, 0.0368, 0.8548], ["N", 0.9185, 0.9961, 0.5888], ["Al", 0.9617, 0.287, 0.6249], ["N", 0.2147, 0.4026, 0.3538], ["N", 0.8834, 0.8035, 0.9899], ["Si", 0.9979, 0.0079, 0.226], ["N", 0.7072, 0.9525, 0.0671], ["Al", 0.7586, 0.9199, 0.2104], ["Si", 0.5296, 0.3387, 0.3988], ["Si", 0.2972, 0.5119, 0.1275], ["Si", 0.2496, 0.3162, 0.2482], ["Al", 0.5683, 0.6519, 0.6158], ["Al", 0.1673, 0.9018, 0.0951], ["Al", 0.9475, 0.497, 0.042], ["N", 0.8151, 0.4788, 0.9765], ["N", 0.8911, 0.9962, 0.8183], ["Al", 0.7959, 0.3272, 0.4442], ["Al", 0.6026, 0.7107, 0.1887], ["N", 0.2147, 0.5961, 0.7698], ["N", 0.2381, 0.6112, 0.2275], ["N", 0.4339, 0.2992, 0.9627], ["N", 0.0335, 0.5697, 0.3502], ["Al", 0.3987, 0.0997, 0.7256], ["Si", 0.59, 0.9598, 0.348], ["N", 0.6833, 0.0109, 0.6677], ["Si", 0.688, 0.5328, 0.3828], ["N", 0.8017, 0.2526, 0.2807], ["N", 0.1321, 0.0231, 0.7043], ["N", 0.6587, 0.3954, 0.4344], ["Al", 0.6658, 0.2041, 0.7725], ["N", 0.6642, 0.3235, 0.0801], ["N", 0.4557, 0.2483, 0.4871], ["Si", 0.1744, 0.1131, 0.5955], ["Al", 0.3378, 0.7562, 0.2711], ["N", 0.4796, 0.7061, 0.8851], ["Si", 0.5619, 0.9346, 0.6071], ["N", 0.9114, 0.8864, 0.2051], ["N", 0.218, 0.3774, 0.8654], ["Al", 0.1645, 0.7479, 0.7485], ["Si", 0.8057, 0.1196, 0.3483], ["N", 0.0574, 0.1807, 0.5412], ["N", 0.1065, 0.9705, 0.9642], ["N", 0.4538, 0.4738, 0.8009], ["N", 0.2824, 0.1945, 0.6571], ["Al", 0.2275, 0.0639, 0.317], ["N", 0.0511, 0.4868, 0.931], ["Si", 0.5437, 0.57, 0.86], ["N", 0.2548, 0.7973, 0.6224], ["N", 0.6712, 0.0884, 0.8833], ["N", 0.2374, 0.3825, 0.1234], ["Si", 0.6222, 0.0512, 0.0149], ["N", 0.5025, 0.0916, 0.0784], ["Si", 0.5841, 0.7559, 0.3965], ["N", 0.1403, 0.9745, 0.2313], ["Si", 0.0616, 0.3531, 0.8675], ["Al", 0.0909, 0.1264, 0.016], ["N", 0.6474, 0.3352, 0.8437], ["N", 0.8939, 0.627, 0.1431], ["Al", 0.9111, 0.1527, 0.8356], ["Al", 0.4586, 0.1414, 0.2234], ["Si", 0.1848, 0.525, 0.8899], ["N", 0.0577, 0.3386, 0.7255], ["N", 0.4517, 0.46, 0.3838], ["N", 0.8096, 0.1605, 0.4896], ["N", 0.4663, 0.0304, 0.3334], ["Al", 0.9427, 0.5109, 0.4606], ["Al", 0.5157, 0.3958, 0.0619], ["N", 0.9583, 0.4161, 0.1765], ["N", 0.6947, 0.8512, 0.857], ["Al", 0.9831, 0.8823, 0.9031], ["Si", 0.4013, 0.281, 0.615], ["N", 0.989, 0.1289, 0.1414], ["Si", 0.5954, 0.7615, 0.805], ["N", 0.4104, 0.6446, 0.6146], ["Si", 0.002, 0.951, 0.703], ["Si", 0.7016, 0.4022, 0.9562], ["N", 0.7051, 0.0354, 0.3041], ["Al", 0.3851, 0.1261, 0.9774], ["Al", 0.2755, 0.3064, 0.9903], ["Al", 0.3798, 0.7738, 0.7273], ["N", 0.323, 0.8048, 0.4163], ["N", 0.6746, 0.7216, 0.058], ["N", 0.5877, 0.8824, 0.4735], ["N", 0.9065, 0.3854, 0.5285], ["Si", 0.7376, 0.9791, 0.8083], ["N", 0.0278, 0.8232, 0.7619], ["N", 0.8284, 0.5315, 0.3636], ["N", 0.6383, 0.5554, 0.2446], ["Al", 0.2997, 0.9125, 0.5258], ["Si", 0.9622, 0.0917, 0.4869], ["N", 0.4927, 0.2376, 0.7243], ["Al", 0.3468, 0.5327, 0.7053], ["Si", 0.3051, 0.7013, 0.5198], ["N", 0.5506, 0.2639, 0.2729], ["N", 0.2405, 0.1629, 0.0202], ["Si", 0.4915, 0.5429, 0.273], ["Si", 0.4994, 0.3406, 0.8359], ["N", 0.5329, 0.8215, 0.6899], ["Si", 0.6766, 0.2869, 0.2115], ["N", 0.5978, 0.5073, 0.9795], ["N", 0.6327, 0.629, 0.7561], ["N", 0.2732, 0.8167, 0.8453], ["N", 0.0035, 0.2322, 0.9265], ["N", 0.3065, 0.189, 0.2673], ["N", 0.2565, 0.5956, 0.0082], ["N", 0.4775, 0.6909, 0.2904], ["N", 0.6339, 0.644, 0.4706], ["Al", 0.2233, 0.9705, 0.8469], ["Al", 0.3477, 0.7466, 0.9602], ["Al", 0.9343, 0.2666, 0.1816], ["N", 0.2393, 0.5864, 0.4668], ["Si", 0.9393, 0.768, 0.1175], ["N", 0.3013, 0.7993, 0.1121], ["N", 0.322, 0.4037, 0.6164], ["Si", 0.1967, 0.691, 0.1109], ["N", 0.2465, 0.0522, 0.474], ["N", 0.4377, 0.0119, 0.5946], ["N", 0.942, 0.0653, 0.35], ["N", 0.8255, 0.1958, 0.7104], ["N", 0.0817, 0.7644, 0.0974], ["Al", 0.7373, 0.5822, 0.0634], ["Al", 0.3176, 0.4514, 0.4657], ["N", 0.6419, 0.8305, 0.2795], ["Si", 0.9263, 0.5367, 0.2544], ["Al", 0.2099, 0.3321, 0.7109], ["Si", 0.8006, 0.0841, 0.6158], ["Al", 0.4101, 0.0997, 0.4628], ["Si", 0.7423, 0.8289, 0.9932]]}, "run_times": ["r²SCAN and HSE06 on the channel's crystal in our DFT code (4 atoms): 11 s on 16 vCPUs (Intel Xeon).", "melt, quench and vibrations of the glass with PET-MAD, 6 runs (130 atoms): 1,259 to 3,785 s each on 4 vCPUs (AMD EPYC, Intel Xeon).", "r²SCAN relaxation of the glass in our DFT code, 5 runs (130 atoms): 117 to 394 s each on 16 vCPUs (AMD EPYC, Intel Xeon).", "levels of the glass in our DFT code, once with HSE06 and twice with dielectric-dependent PBE0, 5 runs (130 atoms): 137 to 277 s each on 16 vCPUs (AMD EPYC, Intel Xeon).", "r²SCAN relaxation of the glass in our DFT code, with no result: 255 s on 16 vCPUs (Intel Xeon).", "melt and quench of the insulator on the channel with PET-MAD, 10 runs (317 atoms): 1,674 to 2,079 s each on 16 vCPUs (AMD EPYC).", "r²SCAN relaxation of the stack in our DFT code, 10 runs (407 atoms): 383 to 611 s each on 16 vCPUs (AMD EPYC, Intel Xeon)."]}